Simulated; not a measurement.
{"formula": "Yb2Pd(BO3)2", "space_group": "P-1", "property": "relaxed structure and formation energy", "method": {"name": "r²SCAN", "program": "dft", "known_error": "On oxides and halides in our tests, it missed measured formation enthalpies by 0.07 eV per atom and volumes by 1% on average. Its competing phases and elements may have used any of our builds. Put on one zero, their energies agreed within 0.13 meV per atom in nine of ten, but about one magnetic run in fifty ended in another state."}, "notes": ["A learned potential took the relaxation's first steps, and DFT finished it. No distortion of lower symmetry was looked for, except any that an order of spins or orbitals brings, so the crystal may be unstable against one.", "The values with spin–orbit coupling rest on a further run, with no atom moved and the spins started along c. All the others leave it out.", "The hull is built from a list of measured and predicted phases of these elements, in the same method. Most of those were relaxed by a learned potential and then loosely by DFT, which in a few left the potential's cell as it was.", "In our tests the cohesive energies of 22 transition metals missed by 0.4 eV per atom on average, and a compound carries its elements' errors in proportion.", "The states at the Fermi level are averaged over about 0.1 eV.", "A label such as O1 counts that element's sites, in the structure's order.", "Our list of phases has no other structure of this formula, so none was compared.", "r²SCAN binds trivalent Yb too weakly, by about 0.6 eV for each Yb atom beyond its usual error, and divalent YbCl₂ by 0.4, in our tests against measurement. It also puts Yb's filled 4f levels too high, which narrows the gap of a compound of divalent Yb or closes it.", "r²SCAN can give a metal moments that are too large, or that the real one lacks, and can choose the wrong order."], "caution": "Some of these results are doubtful; see the notes after them.", "structure": {"cell": {"a": 4.658, "b": 5.717, "c": 5.943, "alpha": 62.99, "beta": 71.42, "gamma": 67.31}, "sites": [["Yb", "2i", 0.2153, 0.3246, 0.2857], ["Pd", "1a", 0, 0, 0], ["B", "2i", 0.4857, 0.7195, 0.263], ["O", "2i", 0.1766, 0.704, 0.3548], ["O", "2i", 0.3091, 0.4633, 0.8481], ["O", "2i", 0.4335, 0.0924, 0.705]], "relaxed_in": "r²SCAN", "before_relaxation": {"source": "a calculated one from the Alexandria database", "space_group": "P-1", "cell": {"a": 4.703, "b": 5.627, "c": 5.868, "alpha": 62.43, "beta": 70.02, "gamma": 70.42}, "sites": [["Yb", "2i", 0.2144, 0.3273, 0.2832], ["Pd", "1a", 0, 0, 0], ["B", "2i", 0.4913, 0.7272, 0.2502], ["O", "2i", 0.1684, 0.7404, 0.3294], ["O", "2i", 0.3212, 0.4779, 0.8279], ["O", "2i", 0.4129, 0.0707, 0.7389]]}}, "values": {"formation_energy_eV_per_atom": -2.639, "energy_above_hull_meV_per_atom": 226, "cohesive_energy_eV_per_atom": 6.06, "band_gap_eV": 0.0, "states_at_fermi_level_per_eV_per_atom": 0.98, "unenhanced_sommerfeld_coefficient_mJ_per_K2_per_mol_of_atoms": 2.3, "density_g_per_cm3": 7.39, "volume_Å3_per_atom": 11.64, "magnetic_order": "antiferromagnetic", "kind_of_order_is_decided_in_this_method": false, "net_moment_μB_per_formula_unit": 0.0, "formation_energy_with_spin_orbit_eV_per_atom": -2.648, "band_gap_with_spin_orbit_eV": 0.0, "states_at_fermi_level_with_spin_orbit_per_eV_per_atom": 0.99, "dimensions_of_bonding": 3, "is_polar": false, "nearest_neighbours_Å": {"B–O": 1.37, "Pd–O": 2.19, "Yb–O": 2.29}, "neighbours": {"Yb": "7 O at 2.29 to 2.66 Å", "Pd": "4 O (2 at 2.19 and 2 at 2.27 Å) [PdO₄ square, angles 74 to 106°]", "B": "3 O (1 at 1.37, 1 at 1.38 and 1 at 1.39 Å)", "O1": "1 B at 1.39 Å, 1 Pd at 2.19 Å and 2 Yb at 2.31 and 2.32 Å", "O2": "1 B at 1.38 Å and 3 Yb (1 at 2.29, 1 at 2.48 and 1 at 2.66 Å)", "O3": "1 B at 1.37 Å, 1 Pd at 2.27 Å and 2 Yb at 2.30 and 2.56 Å"}, "shortest_distances_of_other_pairs_Å": {"Yb–B": 2.92, "Yb–Pd": 3.31, "Yb–Yb": 3.58}, "lowest_mixture_of_other_formulas": [{"formula": "YbBO3", "space_group": "C2/c", "share_of_atoms": 0.909, "formation_energy_eV_per_atom": -3.151, "structure_is_by_analogy": true}, {"formula": "Pd", "share_of_atoms": 0.091}], "energy_above_that_mixture_meV_per_atom": 226}, "notes_on_the_results": {"notes": ["Through its 7 O, Yb shares edges with 4 Yb, 1 Pd and 1 B, and corners with 2 Yb, 2 Pd and 5 B. Through its 4 O, Pd shares edges with 2 Yb, and corners with 4 Yb and 4 B. Through its 3 O, B shares an edge with 1 Yb, and corners with 5 Yb and 2 Pd.", "The formation energy is relative to fcc Yb, fcc Pd (ferromagnetic in r²SCAN, unlike the real metal; the moments lower that metal by about 10 meV per Pd atom), α-rhombohedral B and O₂ molecules.", "The magnetic order is undecided, since the lowest states are too close to rank with confidence.", "Any gap is under 0.05 eV. Its Fermi level lies less than 0.1 eV above a gap of about 0.5 eV, with 2 electrons between them for every 22 atoms, and less than 0.1 eV below a gap of about 0.5 eV, with 2 holes between them for every 22 atoms.", "With an open 4f shell on Yb, the crystal may really have a gap: in our tests r²SCAN left none in NaYbS₂, to which HSE06 gave 2.2 eV."]}, "run_times": {"relaxation_and_ground_state": ["The learned potential PET-MAD, first guess at the structure, which DFT may not use (11 atoms): 18 s on 4 vCPUs (AMD EPYC).", "r²SCAN single point (11 atoms, 72 k-points, spin-polarised): 43 s on 4 vCPUs (Intel Xeon).", "r²SCAN single point, 23 runs: from 11 s (11 atoms, 252 k-points, light settings) to 1.8 min (22 atoms, 384 k-points, spin-polarised) on 16 vCPUs, summing to 12 min.", "r²SCAN relaxation (11 atoms, 288 k-points, spin-polarised, 9 steps): 64 s on 16 vCPUs (Intel Xeon).", "r²SCAN single point with band energies (22 atoms, 384 k-points, bands at 476 k-points, spin-polarised): 4.3 min on 16 vCPUs (Intel Xeon).", "r²SCAN single point with density of states (22 atoms, 90 k-points, 720-point k-mesh for the density of states, spin-polarised): 5.7 min on 16 vCPUs (Intel Xeon).", "r²SCAN+SOC single point with density of states (22 atoms, 90 k-points, 720-point k-mesh for the density of states): 35 min on 16 vCPUs (Intel Xeon).", "Together these used 16 vCPU-hours."]}}